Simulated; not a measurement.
{"series": "Mg adatoms at steps of Re", "what_changes": "the step", "about": "These values are gathered from the members' own records, and the series may have further members that aren't given here. A pair of members is compared in the methods that have both. The methods disagree on it if two put it in opposite orders, each by more than any stated margin, and it's otherwise too close to tell if one is within that margin. Signs are counted likewise. A percentage is null where the mean size is within the margin. Agreement between methods doesn't show that they're right.", "quantities": [{"quantity": "barrier for hopping along the step's foot, in eV", "methods_and_checks": ["Plane-wave PAW in the DFT code. Sites and paths were searched on a learned potential that was corrected to each member's first method, and were converged in every semilocal one, while any hybrid's values are single points. The steps lie only four to six rows apart, and wider terraces weren't tried. That, the slab's thinness and its k-mesh can each move a small value by a large part of itself. A barrier for hopping is the highest saddle on the lowest route that was found from the adatom's lowest site to a copy of it, less that site's energy. Against 5 measured barriers along steps, r²SCAN+rVV10's median error is 35% (0.27 eV), and against 10 measured Ehrlich–Schwoebel barriers it is 0.15 eV (120% of their mean size), with 0.68 eV the worst. PBEsol's are 39% and 136%, and RPBE's 30% and 98%. Always guessing the median measured value would err by 18% and 0.05 eV (44%), so both miss our marks. It was noticed afterwards that one measured descent probably counts from a trap at the step's brink. Counted so, r²SCAN+rVV10's median error falls to 0.10 eV (85%), which still misses. Real steps have kinks, at which descent can be easier."], "members": [{"member": "a B step (with a triangular microfacet) of Re(0001)", "r²SCAN+rVV10": 0.267, "PBEsol": 0.277, "RPBE": 0.263}, {"member": "an A step (with a square microfacet) of Re(0001)", "r²SCAN+rVV10": 0.274, "PBEsol": 0.264, "RPBE": 0.257}], "agreement": {"margin": 0.02, "all methods": {"on_each_member's_sign": {"agree": 2, "disagree": 0}, "on_each_pair's_order": {"agree": 0, "disagree": 0, "too_close_to_tell": 1}}, "PBEsol against r²SCAN+rVV10": {"on_each_member's_sign": {"agree": 2, "disagree": 0}, "on_each_pair's_order": {"agree": 0, "disagree": 0, "too_close_to_tell": 1}, "mean_difference": 0.0, "mean_absolute_difference_as_percent_of_the_mean_size": 3.7, "mean_absolute_difference_in_changes_between_members_as_percent_of_their_mean_size": null}, "RPBE against r²SCAN+rVV10": {"on_each_member's_sign": {"agree": 2, "disagree": 0}, "on_each_pair's_order": {"agree": 0, "disagree": 0, "too_close_to_tell": 1}, "mean_difference": -0.0105, "mean_absolute_difference_as_percent_of_the_mean_size": 3.9, "mean_absolute_difference_in_changes_between_members_as_percent_of_their_mean_size": null}}}, {"quantity": "Ehrlich–Schwoebel barrier, by a hop, in eV", "methods_and_checks": ["Plane-wave PAW in the DFT code. Sites and paths were searched on a learned potential that was corrected to each member's first method, and were converged in every semilocal one, while any hybrid's values are single points. The steps lie only four to six rows apart, and wider terraces weren't tried. That, the slab's thinness and its k-mesh can each move a small value by a large part of itself. An Ehrlich–Schwoebel barrier is the descent's saddle less that of the terrace's hop. Against 5 measured barriers along steps, r²SCAN+rVV10's median error is 35% (0.27 eV), and against 10 measured Ehrlich–Schwoebel barriers it is 0.15 eV (120% of their mean size), with 0.68 eV the worst. PBEsol's are 39% and 136%, and RPBE's 30% and 98%. Always guessing the median measured value would err by 18% and 0.05 eV (44%), so both miss our marks. It was noticed afterwards that one measured descent probably counts from a trap at the step's brink. Counted so, r²SCAN+rVV10's median error falls to 0.10 eV (85%), which still misses. Real steps have kinks, at which descent can be easier."], "members": [{"member": "a B step (with a triangular microfacet) of Re(0001)"}, {"member": "an A step (with a square microfacet) of Re(0001)", "RPBE": 0.332}]}, {"quantity": "energy at the step's foot, from the terrace, in eV", "methods_and_checks": ["Plane-wave PAW in the DFT code. Sites and paths were searched on a learned potential that was corrected to each member's first method, and were converged in every semilocal one, while any hybrid's values are single points. The steps lie only four to six rows apart, and wider terraces weren't tried. That, the slab's thinness and its k-mesh can each move a small value by a large part of itself. It is negative where the step's foot binds the adatom more strongly than the terrace does. It wasn't checked against measurements."], "members": [{"member": "a B step (with a triangular microfacet) of Re(0001)", "RPBE": -0.3}, {"member": "an A step (with a square microfacet) of Re(0001)"}]}, {"quantity": "adsorption energy at the step's foot, in eV", "methods_and_checks": ["Plane-wave PAW in the DFT code. Sites and paths were searched on a learned potential that was corrected to each member's first method, and were converged in every semilocal one, while any hybrid's values are single points. The steps lie only four to six rows apart, and wider terraces weren't tried. That, the slab's thinness and its k-mesh can each move a small value by a large part of itself. An adsorption energy is from the clean slab and the free atom, and is negative where the atom binds. Against 26 measured adsorption energies of metal atoms, nearly all on metals, r²SCAN+rVV10's median error is 26% (0.53 eV; always guessing the measured median gives 15%), and it binds too strongly in 21. That misses our mark of 10%."], "members": [{"member": "a B step (with a triangular microfacet) of Re(0001)", "r²SCAN+rVV10": -2.745, "PBEsol": -2.671, "RPBE": -2.038}, {"member": "an A step (with a square microfacet) of Re(0001)", "r²SCAN+rVV10": -3.012, "PBEsol": -2.898, "RPBE": -2.275}], "agreement": {"margin": 0.02, "all methods": {"on_each_member's_sign": {"agree": 2, "disagree": 0}, "on_each_pair's_order": {"agree": 1, "disagree": 0}}, "PBEsol against r²SCAN+rVV10": {"on_each_member's_sign": {"agree": 2, "disagree": 0}, "on_each_pair's_order": {"agree": 1, "disagree": 0}, "mean_difference": 0.094, "mean_absolute_difference_as_percent_of_the_mean_size": 3.3, "mean_absolute_difference_in_changes_between_members_as_percent_of_their_mean_size": 15.0}, "RPBE against r²SCAN+rVV10": {"on_each_member's_sign": {"agree": 2, "disagree": 0}, "on_each_pair's_order": {"agree": 1, "disagree": 0}, "mean_difference": 0.722, "mean_absolute_difference_as_percent_of_the_mean_size": 25.1, "mean_absolute_difference_in_changes_between_members_as_percent_of_their_mean_size": 11.2}}}]}